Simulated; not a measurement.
{"material": "amorphous SiO₂/largely crystalline HfO₂ with an oxide layer of 75% W and 25% Ge", "family": "dipole layers between amorphous silica and largely crystalline hafnia", "design": {"dopant": "W", "codopant": "Ge", "share": 25}, "added_cations_1e14_per_cm2": {"Ge": 1.81, "W": 5.44}, "method": "Learned potentials made this structure. NEP89 quenched the two films, and PET-MAD relaxed them, and then, with every mass set to 25 u, melted the middle of the stack at 5000 K, held it at 3200 K for 4.5 ps, cooled it to 1400 K in 9 ps and then to 100 K, and relaxed it. r²SCAN at 500 eV (PAW, Γ point, dipole correction) then relaxed it for up to 12 steps, towards 0.12 eV/Å. Atoms tagged 0 stayed where the potentials put them, and those tagged 2 moved as one body. The undoped stacks' and crystalline oxides' values were calculated beforehand in the DFT code, with the same PAW files. A threshold shift is the vacuum step of a blank, which is the same stack with a layer of HfO₂, less this stack's.", "check_against_measurements": "This method missed its check: for six elements, differences between mean shifts were 0.32 V off, where 0.25 was allowed and predicting no change gives 0.44. That supports a large change's direction, and not its size. The other quantities are unchecked. No measured shift was compared for Ge. No measured shift was compared for W.", "limits": "There is no silicon channel, gate metal or fixed charge, and the layer was put at the interface by hand. The potentials have no explicit long-range electrostatics. PET-MAD's energies favour large dipoles more than r²SCAN's do, so it probably exaggerates differences between layers. The slab's free faces can set its gap. The melt's height is fixed by an assumed volume for each oxide, which the added thickness mostly repeats.", "note": "This is one small glass. Its step scatters from glass to glass by 0.6 to 1.2 V, depending on the layer, so only the mean of many is a prediction. A state's shares are as the DFT code divides it among the atoms, and another division would give other shares.", "zero_of_the_shifts": "The blank only adds HfO₂ to HfO₂, which should shift nothing, yet its vacuum step lies 0.26 ± 0.05 V from that of the stack with no layer, for an unknown cause. So the zero of these shifts is unsure by about that much, and those from the blank were mostly more negative than the measured ones.", "threshold_shift_of_all_cells_V": {"mean": -0.291, "standard_error": 0.09, "cells": 120, "mean_from_the_stack_with_no_layer": -0.028}, "r2SCAN": {"vacuum_step_hafnia_less_silica_eV": -1.551, "slab_gap_eV": 3.077, "highest_filled_state_shares": {"Si": 0.03, "O": 0.95, "Hf": 0.01, "W": 0.01, "Ge": 0.0}, "lowest_empty_state_shares": {"Si": 0.01, "O": 0.39, "Hf": 0.05, "W": 0.55, "Ge": 0.01}, "threshold_shift_V": 0.31, "largest_force_left_eV_per_angstrom": 0.261, "dopants": {"Ge": {"effective_coordination_number": 4.93, "oxygen_bond_angstrom": 1.827, "share_of_its_oxygens_on_Si": 0.0, "share_of_its_oxygens_on_Hf": 0.89}, "W": {"effective_coordination_number": 4.45, "oxygen_bond_angstrom": 1.826, "share_of_its_oxygens_on_Si": 0.25, "share_of_its_oxygens_on_Hf": 0.54}}, "Si_O_Si_bridges": 42, "oxygens_on_one_Si": 12, "O_O_bonds": 0}, "structure_from_the_learned_potentials": {"cell_angstrom": [10.5, 10.5, 30.0], "elements": "Si Si O O O O Si Si O Si Si Si O O Si O O O O O Si Si Si O Si Si O O Si Si O Si O O O O O Si Si O O O O O O O O O O O Si O Si O O O Si O O O Si O O O O O O O O Si Si O O O O O Hf Hf Hf O O O Hf O O O O O Hf O Hf O Hf O O O O Hf O O Hf O Hf Hf Hf O O Hf Hf O Hf O O O O O Hf O O O O O Hf Hf Hf O Hf O Hf O O O O O O Hf O O O O O Hf O Hf O O O W W O O Ge O O O O W O O W W O O O O O O O O W O Ge O O", "tags": "111011101000100000101010100111110001000011100110010010100101111001100101112111111212122221212121122212221112112222121112212121122211112222221121111111111111111111111111111111", "positions_angstrom": [[2.601, 0.841, 12.158], [8.04, 1.088, 9.003], [2.128, 5.825, 9.46], [2.651, 1.291, 7.036], [3.222, 8.452, 13.242], [9.278, 10.225, 12.735], [4.036, 7.873, 12.038], [8.625, 1.405, 5.926], [7.704, 6.55, 12.235], [2.862, 2.906, 6.966], [1.826, 6.92, 8.319], [10.411, 3.842, 5.876], [3.631, 6.311, 12.085], [6.499, 3.457, 7.2], [7.624, 4.631, 7.244], [4.256, 3.054, 6.045], [7.015, 5.874, 6.42], [8.949, 10.359, 5.504], [5.662, 8.136, 12.178], [7.37, 8.236, 5.378], [8.567, 0.856, 11.861], [3.783, 0.12, 7.073], [2.683, 4.33, 9.73], [3.461, 9.398, 6.042], [6.68, 7.286, 11.211], [7.291, 8.768, 8.584], [8.755, 1.414, 7.569], [5.821, 4.513, 15.783], [9.382, 9.66, 14.242], [8.042, 3.801, 9.954], [7.951, 9.059, 14.584], [4.737, 5.291, 11.546], [2.096, 7.242, 5.173], [6.136, 8.044, 7.694], [7.091, 1.838, 5.44], [5.428, 10.438, 14.169], [9.135, 4.276, 6.789], [0.604, 6.722, 5.66], [6.324, 7.329, 6.23], [3.176, 3.6, 8.425], [1.664, 2.174, 12.23], [3.688, 2.669, 15.953], [7.286, 2.431, 9.511], [7.843, 4.937, 8.807], [9.776, 2.42, 5.294], [7.437, 8.092, 10.046], [1.622, 8.405, 9.043], [1.421, 3.504, 6.459], [3.222, 7.095, 7.496], [7.591, 4.098, 11.467], [3.409, 7.758, 6.018], [8.639, 8.682, 7.625], [7.27, 5.047, 12.718], [4.869, 7.239, 5.509], [3.737, 8.425, 10.567], [10.0, 7.893, 5.395], [8.78, 8.806, 5.976], [2.245, 0.016, 10.766], [7.026, 10.352, 8.832], [5.738, 6.12, 10.54], [5.588, 1.029, 13.002], [5.644, 4.88, 12.826], [4.229, 1.128, 12.117], [5.224, 0.85, 6.849], [3.758, 9.966, 8.534], [1.455, 3.446, 10.171], [3.936, 4.163, 10.752], [0.204, 5.249, 5.04], [0.657, 6.54, 7.278], [2.783, 9.378, 9.705], [5.748, 2.313, 6.328], [8.953, 0.641, 10.289], [8.636, 3.3, 17.332], [6.321, 2.367, 21.41], [7.858, 2.445, 24.955], [8.704, 7.624, 18.991], [7.414, 6.034, 19.524], [5.101, 3.936, 20.792], [4.949, 7.887, 20.862], [4.388, 6.342, 17.475], [0.93, 9.472, 21.325], [2.608, 5.95, 24.949], [9.816, 7.843, 20.841], [10.3, 2.448, 24.898], [6.763, 9.439, 17.102], [7.86, 5.944, 24.95], [2.602, 9.449, 24.952], [10.254, 7.701, 22.941], [9.005, 7.697, 24.528], [9.003, 6.592, 16.04], [6.418, 9.445, 23.428], [0.719, 2.426, 21.359], [9.006, 0.694, 24.53], [6.649, 4.044, 19.407], [7.531, 4.192, 23.138], [4.041, 2.358, 20.261], [3.633, 9.848, 20.561], [3.752, 0.696, 24.528], [5.004, 0.695, 22.943], [7.533, 0.693, 23.142], [10.448, 6.925, 17.587], [5.005, 7.694, 22.941], [3.752, 7.698, 24.525], [3.754, 4.197, 24.529], [10.207, 0.777, 20.624], [6.117, 9.43, 21.354], [8.833, 5.955, 21.043], [1.168, 5.95, 23.422], [7.533, 9.42, 18.897], [3.607, 5.06, 20.219], [6.418, 5.944, 23.427], [7.532, 7.696, 23.14], [5.004, 4.195, 22.945], [10.256, 0.696, 22.942], [10.049, 8.927, 17.23], [10.301, 5.949, 24.895], [6.146, 9.034, 15.323], [0.45, 2.057, 17.16], [0.93, 3.796, 19.185], [2.282, 7.7, 23.134], [2.283, 0.699, 23.136], [2.946, 7.571, 20.496], [6.417, 2.442, 23.428], [7.503, 2.277, 18.715], [1.166, 9.45, 23.422], [6.032, 6.024, 21.192], [5.044, 0.787, 20.836], [10.296, 9.45, 24.897], [1.169, 2.448, 23.424], [2.607, 2.449, 24.954], [8.935, 0.576, 18.386], [6.268, 2.002, 16.997], [0.66, 7.96, 19.386], [9.661, 0.337, 15.444], [5.043, 9.445, 24.895], [9.005, 4.194, 24.525], [5.049, 2.445, 24.902], [5.051, 5.949, 24.901], [7.854, 9.445, 24.96], [2.283, 4.198, 23.138], [0.968, 0.121, 19.114], [10.143, 4.161, 20.78], [10.255, 4.194, 22.939], [2.063, 9.118, 14.64], [8.999, 2.534, 20.147], [6.219, 7.783, 19.321], [1.612, 7.418, 16.131], [10.402, 3.742, 17.656], [0.253, 3.215, 11.579], [6.352, 7.013, 15.081], [0.174, 8.721, 14.272], [2.058, 9.224, 19.864], [5.786, 2.386, 13.922], [0.436, 4.927, 16.501], [6.45, 0.625, 19.348], [2.176, 0.244, 13.58], [0.048, 0.156, 17.069], [0.259, 4.652, 12.47], [3.024, 8.84, 18.321], [7.421, 5.802, 15.764], [5.363, 2.815, 15.673], [0.969, 5.824, 21.157], [4.003, 8.55, 15.792], [7.09, 5.78, 17.51], [7.9, 4.773, 14.195], [1.894, 6.23, 18.24], [9.343, 2.211, 12.339], [6.951, 0.897, 12.12], [1.645, 10.296, 16.385], [3.205, 7.532, 17.111], [8.88, 9.628, 20.681], [2.256, 6.035, 19.943], [9.547, 5.257, 18.739], [9.612, 3.508, 10.067]]}, "structure_after_r2SCAN": {"cell_angstrom": [10.5, 10.5, 30.0], "elements": "Si Si O O O O Si Si O Si Si Si O O Si O O O O O Si Si Si O Si Si O O Si Si O Si O O O O O Si Si O O O O O O O O O O O Si O Si O O O Si O O O Si O O O O O O O O Si Si O O O O O Hf Hf Hf O O O Hf O O O O O Hf O Hf O Hf O O O O Hf O O Hf O Hf Hf Hf O O Hf Hf O Hf O O O O O Hf O O O O O Hf Hf Hf O Hf O Hf O O O O O O Hf O O O O O Hf O Hf O O O W W O O Ge O O O O W O O W W O O O O O O O O W O Ge O O", "tags": "111011101000100000101010100111110001000011100110010010100101111001100101112111111212122221212121122212221112112222121112212121122211112222221121111111111111111111111111111111", "positions_angstrom": [[2.523, 0.689, 12.213], [8.058, 1.067, 9.006], [2.09, 5.804, 9.45], [2.651, 1.291, 7.036], [3.404, 8.592, 13.263], [9.275, 10.09, 12.761], [4.109, 7.929, 12.034], [8.625, 1.405, 5.926], [7.736, 6.494, 12.175], [2.862, 2.906, 6.966], [1.826, 6.92, 8.319], [10.411, 3.842, 5.876], [3.634, 6.385, 12.113], [6.499, 3.457, 7.2], [7.624, 4.631, 7.244], [4.256, 3.054, 6.045], [7.015, 5.874, 6.42], [8.949, 10.359, 5.504], [5.739, 8.158, 12.167], [7.37, 8.236, 5.378], [8.576, 0.716, 11.864], [3.783, 0.12, 7.073], [2.654, 4.314, 9.733], [3.461, 9.398, 6.042], [6.711, 7.268, 11.186], [7.291, 8.768, 8.584], [8.755, 1.414, 7.569], [6.056, 4.008, 15.746], [9.363, 9.437, 14.238], [8.044, 3.774, 9.936], [7.912, 8.862, 14.571], [4.706, 5.335, 11.549], [2.096, 7.242, 5.173], [6.136, 8.044, 7.694], [7.091, 1.838, 5.44], [5.607, 10.619, 14.462], [9.135, 4.276, 6.789], [0.604, 6.722, 5.66], [6.324, 7.329, 6.23], [3.176, 3.6, 8.425], [1.688, 2.096, 12.262], [3.888, 2.251, 15.883], [7.293, 2.402, 9.496], [7.843, 4.937, 8.807], [9.776, 2.42, 5.294], [7.472, 8.078, 10.03], [1.628, 8.392, 9.05], [1.421, 3.504, 6.459], [3.222, 7.095, 7.496], [7.533, 4.04, 11.428], [3.409, 7.758, 6.018], [8.639, 8.682, 7.625], [7.255, 5.007, 12.667], [4.869, 7.239, 5.509], [3.786, 8.447, 10.557], [10.0, 7.893, 5.395], [8.78, 8.806, 5.976], [2.19, -0.043, 10.769], [7.026, 10.352, 8.832], [5.709, 6.148, 10.526], [5.618, 0.9, 12.999], [5.63, 4.936, 12.815], [4.18, 0.793, 12.258], [5.224, 0.85, 6.849], [3.758, 9.966, 8.534], [1.458, 3.396, 10.195], [3.893, 4.202, 10.779], [0.204, 5.249, 5.04], [0.657, 6.54, 7.278], [2.789, 9.362, 9.7], [5.748, 2.313, 6.328], [8.972, 0.576, 10.282], [8.692, 2.935, 17.298], [6.275, 1.91, 21.378], [7.833, 1.976, 24.912], [8.604, 7.244, 19.072], [7.384, 5.579, 19.486], [5.087, 3.488, 20.735], [4.856, 7.389, 20.825], [4.381, 5.944, 17.174], [0.912, 8.994, 21.278], [2.584, 5.48, 24.905], [9.811, 7.363, 20.794], [10.275, 1.978, 24.854], [6.779, 9.002, 17.214], [7.835, 5.474, 24.906], [2.577, 8.979, 24.909], [10.229, 7.231, 22.898], [8.98, 7.227, 24.484], [8.993, 6.26, 16.017], [6.393, 8.975, 23.384], [0.707, 1.95, 21.311], [8.981, 0.224, 24.486], [6.632, 3.578, 19.347], [7.506, 3.722, 23.095], [3.976, 1.92, 20.263], [3.617, 9.337, 20.583], [3.727, 0.227, 24.484], [4.979, 0.226, 22.9], [7.508, 0.223, 23.098], [10.485, 6.54, 17.46], [4.98, 7.225, 22.897], [3.727, 7.228, 24.481], [3.73, 3.728, 24.486], [10.188, 0.319, 20.535], [6.138, 8.946, 21.213], [8.83, 5.441, 20.985], [1.144, 5.48, 23.378], [7.364, 8.948, 19.137], [3.637, 4.655, 20.106], [6.393, 5.474, 23.383], [7.507, 7.227, 23.096], [4.979, 3.726, 22.901], [10.231, 0.227, 22.898], [10.083, 8.539, 17.225], [10.276, 5.479, 24.851], [6.159, 8.867, 15.431], [0.471, 1.665, 17.333], [0.997, 3.564, 19.194], [2.257, 7.231, 23.09], [2.258, 0.23, 23.093], [2.877, 7.062, 20.433], [6.392, 1.973, 23.384], [7.527, 1.839, 18.61], [1.141, 8.98, 23.379], [6.021, 5.548, 21.177], [4.982, 0.356, 20.787], [10.271, 8.98, 24.854], [1.144, 1.979, 23.381], [2.582, 1.979, 24.91], [8.974, 0.15, 18.477], [6.482, 1.481, 16.836], [0.625, 7.492, 19.321], [9.65, 0.04, 15.512], [5.018, 8.975, 24.852], [8.98, 3.724, 24.482], [5.024, 1.975, 24.858], [5.026, 5.479, 24.857], [7.829, 8.976, 24.917], [2.258, 3.729, 23.095], [1.002, -0.357, 19.085], [10.15, 3.706, 20.782], [10.23, 3.725, 22.896], [2.022, 8.931, 14.616], [9.023, 2.162, 20.063], [6.091, 7.267, 19.276], [1.621, 7.092, 16.003], [10.436, 3.4, 17.642], [0.253, 3.111, 11.594], [6.324, 6.816, 15.166], [0.139, 8.471, 14.233], [2.049, 8.711, 19.828], [5.792, 2.384, 13.648], [0.477, 4.483, 16.397], [6.386, 0.267, 19.303], [1.914, 0.07, 13.566], [0.047, -0.227, 17.126], [0.246, 4.526, 12.512], [3.066, 8.389, 18.308], [7.376, 5.523, 15.74], [5.546, 2.312, 15.515], [0.96, 5.4, 21.124], [4.008, 8.336, 15.774], [7.07, 5.43, 17.492], [7.92, 4.669, 14.098], [1.929, 5.86, 18.107], [9.327, 2.09, 12.342], [6.945, 0.643, 12.092], [1.652, 9.972, 16.386], [3.212, 7.175, 16.982], [8.872, 9.193, 20.718], [2.194, 5.506, 19.812], [9.58, 4.948, 18.595], [9.607, 3.457, 10.092]]}, "run_times": ["melt and quench of 2 cells with the learned potential PET-MAD, 64 runs (174 atoms): 2,269 to 6,109 s each on 4 vCPUs (AMD EPYC, Intel Xeon).", "r²SCAN relaxation, 127 runs (174 atoms): 127 to 1,361 s each on 16 vCPUs (AMD EPYC, Intel Xeon).", "HSE06 single point, 4 runs (174 atoms): 421 to 807 s each on 16 vCPUs (AMD EPYC, Intel Xeon)."]}